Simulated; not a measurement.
{"formula": "Ca2Co12Si7", "space_group": "P-6", "property": "electric field gradients and quadrupole couplings", "method": {"name": "r²SCAN", "program": "dft", "known_error": "In our tests on 74 crystals, none a known magnet or with a U, 83 quadrupole couplings lay typically 10% from the measured ones, but small ones can be far off, and in four salts with nearly degenerate d orbitals Fe's Mössbauer splittings were mostly 1.6 to 3 times too large."}, "notes": ["The gradients are for atoms at rest. Vzz is the tensor's principal value of largest size. A coupling is the size of eQVzz/h, for the isotope's tabulated quadrupole moment Q (Stone, IAEA, INDC(NDS)-0833, 2021). A site's number counts its element's sites in the structure's order.", "The remaining notes are on the crystal's structure and ground state.", "r²SCAN puts the magnetic metals Cr, Fe and Co too low in energy beside many of their compounds, so one that has been made can seem unstable, most of all where that element is among its competing phases.", "r²SCAN can give a metal moments that are too large, or that the real one lacks, and can choose the wrong order."], "caution": "Some of these results are doubtful; see the notes after them.", "structure": {"cell": {"a": 9.054, "c": 3.668}, "sites": [["Ca", "1a", 0, 0, 0], ["Ca", "1d", "1/3", "2/3", 0.5], ["Co", "3j", 0.1018, 0.3862, 0], ["Co", "3j", 0.3906, 0.2041, 0], ["Co", "3k", 0.047, 0.7617, 0.5], ["Co", "3k", 0.5572, 0.1252, 0.5], ["Si", "1e", "2/3", "1/3", 0], ["Si", "3j", 0.0606, 0.6172, 0], ["Si", "3k", 0.2698, 0.0413, 0.5]], "relaxed_in": "r²SCAN", "starting_structure": "a calculated one from the Alexandria database"}, "values": {"sites": {"Ca1": {"Vzz_1e21_V_per_m2": 0.76, "asymmetry": 0.16, "isotope": "43Ca", "quadrupole_coupling_size_MHz": 0.747, "highest_NQR_line_MHz": 0.16}, "Ca2": {"Vzz_1e21_V_per_m2": -0.74, "asymmetry": 0.28, "isotope": "43Ca", "quadrupole_coupling_size_MHz": 0.734, "highest_NQR_line_MHz": 0.156}, "Co1": {"Vzz_1e21_V_per_m2": -3.87, "asymmetry": 0.64, "Vzz_axis": "at right angles to c (towards a neighbouring Co)", "isotope": "59Co", "quadrupole_coupling_size_MHz": 39.3, "highest_NQR_line_MHz": 8.06}, "Co2": {"Vzz_1e21_V_per_m2": -2.13, "asymmetry": 0.5, "Vzz_axis": "at right angles to c", "isotope": "59Co", "quadrupole_coupling_size_MHz": 21.6, "highest_NQR_line_MHz": 4.51}, "Co3": {"Vzz_1e21_V_per_m2": -1.52, "asymmetry": 0.42, "Vzz_axis": "at right angles to c", "isotope": "59Co", "quadrupole_coupling_size_MHz": 15.4, "highest_NQR_line_MHz": 3.25}, "Co4": {"Vzz_1e21_V_per_m2": -4.18, "asymmetry": 1.0, "isotope": "59Co", "quadrupole_coupling_size_MHz": 42.5, "highest_NQR_line_MHz": 8.13}, "Si1": {"Vzz_1e21_V_per_m2": 1.83, "asymmetry": 0.04}, "Si2": {"Vzz_1e21_V_per_m2": -2.01, "asymmetry": 0.18}, "Si3": {"Vzz_1e21_V_per_m2": 2.03, "asymmetry": 0.55}}}, "ground_state": {"method": "r²SCAN", "program": "dft", "energy_above_hull_meV_per_atom": 48, "magnetic_order": "antiferromagnetic"}, "notes_on_the_results": {"notes": ["By Löwdin's projections, Co1's d orbitals hold 8.00 electrons, and dxy + dx²−y² − (dxz + dyz)/2 − dz² is −0.05, with z along the axis of Vzz; Co2's d orbitals hold 8.03 electrons, and dxy + dx²−y² − (dxz + dyz)/2 − dz² is 0.00, with z along the axis of Vzz; Co4's d orbitals hold 7.88 electrons, and dxy + dx²−y² − (dxz + dyz)/2 − dz² is −0.07, with z along the axis of Vzz. These counts move charge from anions to cations, so they compare only between sites with like neighbours, and to about 0.03 electron. A positive imbalance makes Vzz more positive, but uneven p orbitals, which aren't counted, often outweigh it.", "At Ca1, Ca2, Si1, Si2 and Si3, a coarser mesh of k-points may change the gradient by up to a quarter, or by 0.04 × 10²¹ V/m² where it is small.", "The gradients are those of the magnetic state, whose order, uneven filling of the orbitals or slight distortion can give a site a gradient or an asymmetry that the structure's symmetry forbids. Where it makes a site's atoms differ, the largest is given. Vzz runs from −3.87 to −3.35 at Co1, from −2.13 to −1.50 at Co2, from −1.52 to −1.03 at Co3, from ±3.66 to 4.18 at Co4, from −2.01 to −1.53 at Si2 and from +1.74 to +2.03 at Si3. An NQR line leaves out the hyperfine field of that order, which would split it.", "Where the asymmetry is near 1, Vzz's sign and axis say little.", "The remaining notes are on the crystal's structure and ground state.", "In its magnetic order, a distortion shifts atoms by up to 0.01 Å, which is averaged out in the structure that is given."]}, "run_times": {"this_property": ["r²SCAN single point with electric field gradients, 2 runs (42 atoms, spin-polarised): 6.3 min (96 k-points) and 31 min (192 k-points) on 16 vCPUs.", "r²SCAN single point (42 atoms, 252 k-points, spin-polarised): 54 min on 16 vCPUs (Intel Xeon).", "Together these used 24 vCPU-hours."]}}